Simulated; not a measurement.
{"formula": "Na7Co2O6", "space_group": "C2/c", "property": "each d shell's own U and V, and the gap and moments with them", "method": {"name": "linear response for U and V in r²SCAN, starting from the crystal as relaxed in r²SCAN", "program": "dft", "settings": {"element": "Co"}, "run_in": "r²SCAN+U+V", "as_run": ["The DFT code calculated U and V by linear response in r²SCAN, from small finite shifts of the levels, in the ground state's magnetic order and with no atom moved, and repeated that until they were self-consistent."], "by_quantity": ["band gap, spin moment of Co: r²SCAN with its own U and V"], "in_general": "U, the repulsion within a d shell, and V, that with the ligands' p shells, come from their occupations' response to shifted levels, self-consistently in r²SCAN, on the ground state's structure and magnetic order. A U belongs to its functional and orbitals, here the 2+ ions'. Gaps missed measured ones by 0.4 eV on average in chlorides, bromides and chalcogenides, and 1 in oxides. MnF₂'s is over 3 eV too narrow. The DFT code calculates the states, their responses and each U and V. Our own scripts take means, gaps and orbitals' shares from its outputs, and the middle of any V that it gives only as a range.", "caveats": ["The ground state's runs didn't search the filling of the open d or f shell, so a state of lower energy, perhaps with a gap, may have been missed.", "U and V are calculated, but the orbitals on which they act were chosen here partly for giving gaps nearer to some measured ones, perhaps including this crystal's."]}, "notes": ["The DFT code calculated U and V by linear response in r²SCAN, from small finite shifts of the levels, in the ground state's magnetic order and with no atom moved, and repeated that until they were self-consistent."], "structure": {"cell": {"a": 14.561, "b": 5.709, "c": 10.491, "beta": 105.27}, "sites": [["Na", "4e", 0, 0.0727, 0.25], ["Na", "8f", 0.0598, 0.362, 0.6508], ["Na", "8f", 0.1678, 0.4071, 0.4053], ["Na", "8f", 0.2251, 0.0343, 0.8069], ["Co", "8f", 0.1249, 0.1143, 0.0388], ["O", "8f", 0.0955, 0.2301, 0.8749], ["O", "8f", 0.1209, 0.2712, 0.1883], ["O", "8f", 0.1751, 0.1739, 0.5838]], "relaxed_in": "r²SCAN", "starting_structure": "a measured one from the Crystallography Open Database"}, "values": {"mean_U_by_linear_response_in_r²SCAN_in_eV": 6.01, "mean_V_to_the_ligands_by_linear_response_in_r²SCAN_in_eV": 1.15, "band_gap_by_r²SCAN+U+V_in_eV": 1.33, "band_gap_by_r²SCAN+U_with_its_own_U_and_no_V_in_eV": 0.88, "largest_moment_of_an_atom_by_r²SCAN+U+V_in_μB": 2.75}, "notes_on_the_results": {"notes": ["U: Co 5.38 to 6.63 eV. V: Co–O 1.03 to 1.25 eV at 1.79 Å and 1.13 to 1.17 eV at 1.82 Å, with 1.17 eV at lengths between.", "Raising the d levels of one Co atom drives electrons out of its shell at 0.185 per eV with the potential held, and at 0.0861 once the other electrons have responded, on average over the Co atoms. U is roughly the difference of those two rates' reciprocals.", "Occupations of the natural d orbitals, out of 1: some Co, 7.19 electrons, majority 0.99 × 4, 0.95 and minority 0.99, 0.88, 0.20, 0.13, 0.06; other Co, 6.94 electrons, majority 1.00 × 4, 0.97 and minority 0.95, 0.37, 0.35, 0.18, 0.13.", "Band gap: U and V give 1.33 eV, the same U alone gives 0.88 eV, and plain r²SCAN gives none.", "Moments within atomic spheres, with U and V, with the same U alone and with neither, in turn: Co 2.39 to 2.75, 2.43 to 2.80 and 2.48 μB.", "Within 0.3 eV of the k-mesh's band edges, the valence band is 76% O p and 20% Co d, and the conduction band 54% Co d, 26% O p and 20% other orbitals. Here d is counted on the 2+ ions' orbitals, and the other orbitals are all the rest, such as s bands and the other cations' empty shells. So large a U sinks the filled d levels too far: the top came out mostly O p even in oxides whose real top is a 3d shell's, such as LiCoO₂, so this can't show whether the real top is d or p.", "The valence band's top has the minority spin, by 0.10 eV, and the conduction band's bottom has the minority spin, by 0.26 eV."]}, "run_times": {"this_calculation": ["r²SCAN+U+V self-consistent Hubbard parameters by finite-difference linear response in the cell and a supercell, with ground states and bands (240 atoms, 1 k-point, spin-polarised): 1.7 h on 60 vCPUs (Intel Xeon)."]}}